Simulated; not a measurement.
{"formula": "Cu2CdSiSe4", "space_group": "Pmn2_1", "property": "point defect", "of": {"defect": "Cr on Cu's site"}, "method": {"name": "r²SCAN supercell at one k-point, searched from several starting structures in PBEsol, corrected for its size, and set against HSE06's band edges", "program": "VASP 6.6.1, with our DFT code for the band edges and the permittivity, and pydefect 0.10.1 for the correction", "known_error": "Twenty-nine levels of Ti to Cu, nearly all in tetrahedral semiconductors, were 0.2 eV from measured ones on average, but both in gaps of over 3.5 eV were 0.8 too high; formation energies were 0.5 eV off for Schottky and Frenkel pairs, nearly all in halides, and a like calculation of neutral oxygen vacancies was 0.8 eV off."}, "notes": ["Charges from +3 to −3 were calculated, in a supercell of 48 atoms whose images lie 9.5 Å apart. There, at one mean-value k-point, away from Γ, VASP relaxed 40 defect structures with PBEsol, and then, with r²SCAN, the best at each charge that the defect held. A relaxation stops, often at its first step in the second functional, once it is predicted to gain under 4 meV more in the first or 8 meV in the second, and that gain is counted. One that runs out of steps may have up to 50 meV left. The size correction (after Kumagai and Oba) uses a static permittivity of 10.0 to 11.0 by axis.", "Where Cr has a partly filled d or f shell, its levels are less sure, since r²SCAN misplaces such a shell.", "Only the nearest neighbours are listed, so longer bonds may be left out.", "The remaining notes are on the crystal's structure and ground state.", "r²SCAN puts Cu's and Ag's filled d levels too high, so such a compound's gap is typically 0.6 to 1.1 eV too narrow, and can close."], "caution": "Some of these results are doubtful; see the notes after them.", "values": {"host_band_gap_eV": 1.57, "stable_charges": [1, 0], "transition_levels": [{"charges": "+1/0", "above_valence_band_eV": 0.81, "below_conduction_band_eV": 0.76}], "formation_energy_with_fermi_level_at_valence_band_top_eV": {"+1": 0.72, "0": 1.53}, "formation_energy_with_fermi_level_in_mid_gap_eV": 1.5, "growth_for_these_energies": {"favours_the_defect": "most", "chemical_potentials_from_elements_at_0_K_eV": {"Cr": -1.21, "Cu": -0.03}, "in_equilibrium_with": ["solid Cu₄Si from our own calculations", "solid SiSe₂ from the Materials Project", "solid Cd₄SiSe₆ from the Materials Project", "solid CdCr₂Se₄ from the Materials Project"]}, "unpaired_electrons": {"+1": 4, "0": 5}, "capture_of_a_carrier": {"charge_before": 0, "captures": "hole", "zero_phonon_line_eV": 0.81, "relaxation_energy_eV": 0.11, "mean_phonon_energy_meV": null, "huang_rhys_factor": null, "classical_barrier_to_nonradiative_capture_eV": null, "emission_peak_if_radiative_eV": 0.7, "emission_width_at_300_K_eV": 0.18}}, "structure": {"cell": {"a": 8.016, "b": 6.809, "c": 6.569}, "sites": [["Cu", "4b", 0.2521, 0.1755, 0], ["Cd", "2a", 0, 0.6514, 0.0052], ["Si", "2a", 0, 0.3218, 0.5073], ["Se", "2a", 0, 0.2924, 0.1576], ["Se", "2a", 0, 0.6474, 0.6003], ["Se", "4b", 0.2277, 0.1572, 0.635]], "relaxed_in": "r²SCAN", "starting_structure": "a calculated one from the Materials Project"}, "ground_state": {"method": "r²SCAN", "program": "our DFT code", "energy_above_hull_meV_per_atom": 0, "magnetic_order": "none"}, "notes_on_the_results": {"notes": ["Aligned by the mean electrostatic potential, HSE06's valence-band top lies 0.62 eV below r²SCAN's, and its conduction-band bottom 0.15 eV above r²SCAN's, whose gap is 0.80 eV with the supercell's settings. Unless it is said below, a deep level stays put while those edges move, so its depth changes by that edge's shift.", "At a charge of +1, with four unpaired electrons and 91% of the atoms' spin on one Cr, it has 4 Se at 2.50 to 2.55 Å, where Cu had 4 Se at 2.41 to 2.44 Å. At a charge of 0, with five unpaired electrons and 93% of the atoms' spin on one Cr, it has 4 Se at 2.52 to 2.56 Å, where Cu had 4 Se at 2.41 to 2.44 Å.", "At a charge of 0 the defect can capture a hole from the valence-band top, which frees 0.81 eV. The atoms then move, by 2.5 amu^½ Å in mass-weighted distance, and give 0.11 eV to phonons, so the emission peaks at 0.70 eV. Of that relaxation, 0.04 eV is the correction for the cell's size, mostly for the ions' polarisation beyond it. The motion and its forces are only those within the cell. They relax too little within the cell for the phonons' energy to be told from noise, but by a classical estimate the band is 0.18 eV wide at half its height at 300 K. As it came, that energy is 28 meV, for a Huang–Rhys factor of 4.0, which is only for information. The two states' parabolas cross 1.1 eV up, which is the classical barrier to capture without light. Any error in HSE06's gap passes into these energies. This isn't the light of a transition within Cr's own d or f shells, which wasn't calculated. With so little relaxation the barrier can't be told from noise either. In our tests in GaN, this method's emission peaks were 0.15 to 0.9 eV too low.", "These numbers aren't settled, and are only for information. With the Fermi level at the valence-band top, the formation energy came out at 2.51 eV at a charge of +3.", "With the Fermi level at the valence-band top, the formation energy is 1.74 eV at a charge of +2, 5.31 eV at −1, 7.29 eV at −2 and 8.34 eV at −3. By these runs those charges are never stable, and in a larger cell the defect may not keep them."]}, "run_times": {"this_property": ["Our DFT code, r²SCAN single point (16 atoms, 36 k-points): 22 s on 4 vCPUs (AMD EPYC).", "Our DFT code, HSE06 single point with band energies (16 atoms, 54 k-points, bands at 1 k-point): 3.5 min on 16 vCPUs (AMD EPYC).", "Our DFT code, r²SCAN single point with band energies (16 atoms, 54 k-points, bands at 4 k-points): 33 s on 4 vCPUs (AMD EPYC).", "Our DFT code, r²SCAN DFPT Γ-point phonons, permittivity and Born charges with their ground state (16 atoms, 120 k-points, further k-points of its own for the field's response): 5.0 min on 16 vCPUs (AMD EPYC).", "pydefect, finite-size charge corrections, 45 runs: 2 to 3 s each on 4 vCPUs, summing to 93 s.", "Its runs, timed or not, include those on the perfect crystal, and any on an element, but not those behind its hull of competing phases."]}}